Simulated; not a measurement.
{"formula": "Li3BrCl2", "space_group": "Fdd2", "property": "electric field gradients and quadrupole couplings", "method": {"name": "r²SCAN", "program": "dft", "known_error": "In our tests on 74 crystals, 83 quadrupole couplings of various elements lay typically 10% from the measured ones, and within 25% four times in five, though small ones can be far off."}, "notes": ["The gradients are for atoms at rest. Vzz is the tensor's principal value of largest size. A coupling is the size of eQVzz/h, for the isotope's tabulated quadrupole moment Q (Stone, IAEA, INDC(NDS)-0833, 2021). A site's number counts its element's sites in the structure's order.", "The remaining notes are on the crystal's structure and ground state.", "The gap of a halide in r²SCAN is typically 25 to 35% too narrow, by our tests."], "values": {"sites": {"Li1": {"Vzz_1e21_V_per_m2": 0.029, "asymmetry": 0.04, "isotope": "7Li", "quadrupole_coupling_size_MHz": 0.028, "highest_NQR_line_MHz": 0.014}, "Li2": {"Vzz_1e21_V_per_m2": -0.026, "asymmetry": 0.73, "isotope": "7Li", "quadrupole_coupling_size_MHz": 0.026, "highest_NQR_line_MHz": 0.014}, "Li3": {"Vzz_1e21_V_per_m2": 0.026, "asymmetry": 0.3, "isotope": "7Li", "quadrupole_coupling_size_MHz": 0.025, "highest_NQR_line_MHz": 0.013}, "Br": {"Vzz_1e21_V_per_m2": -0.87, "asymmetry": 0.2, "isotope": "79Br", "quadrupole_coupling_size_MHz": 6.52, "highest_NQR_line_MHz": 3.28}, "Cl1": {"Vzz_1e21_V_per_m2": 0.47, "asymmetry": 0.15, "Vzz_axis": "at 83° to its shortest bond (to Li)", "isotope": "35Cl", "quadrupole_coupling_size_MHz": 0.921, "highest_NQR_line_MHz": 0.462}, "Cl2": {"Vzz_1e21_V_per_m2": -0.59, "asymmetry": 0.58, "Vzz_axis": "along c", "isotope": "35Cl", "quadrupole_coupling_size_MHz": 1.16, "highest_NQR_line_MHz": 0.609}, "Cl3": {"Vzz_1e21_V_per_m2": 0.73, "asymmetry": 0.5, "Vzz_axis": "at 65° to its shortest bond (to Li)", "isotope": "35Cl", "quadrupole_coupling_size_MHz": 1.44, "highest_NQR_line_MHz": 0.75}}}, "structure": {"cell": {"a": 7.914, "b": 23.735, "c": 11.179}, "sites": [["Li", "16b", -0.0006, 0.2445, 0], ["Li", "16b", 0.0109, 0.4197, 0.9932], ["Li", "16b", 0.0114, 0.0825, 0.9891], ["Br", "16b", 0.0009, 0.1688, 0.3694], ["Cl", "8a", 0, 0, 0.3689], ["Cl", "8a", 0, 0, 0.8685], ["Cl", "16b", -0.0002, 0.1654, 0.8691]], "relaxed_in": "r²SCAN", "starting_structure": "a calculated one from the Alexandria database"}, "ground_state": {"method": "r²SCAN", "program": "dft", "energy_above_hull_meV_per_atom": 8, "magnetic_order": "none"}, "notes_on_the_results": {"notes": ["By Löwdin's projections, Cl1's p orbital along the axis of Vzz holds 1.93 electrons, and the two across it 1.93 each on average; Cl2's p orbital along the axis of Vzz holds 1.93 electrons, and the two across it 1.93 each on average; Cl3's p orbital along the axis of Vzz holds 1.93 electrons, and the two across it 1.93 each on average. These counts move charge from anions to cations, so they compare only between sites with like neighbours, and to about 0.03 electron. In our tests an imbalance of under 0.2 electron followed the gradient poorly."]}, "run_times": {"this_property": ["r²SCAN single point with electric field gradients (24 atoms, 96 k-points): 8 s on 16 vCPUs (AMD EPYC).", "r²SCAN single point (24 atoms, 96 k-points): 11 s on 16 vCPUs (AMD EPYC).", "Together these used 5.1 vCPU-minutes."]}}